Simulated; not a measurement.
{"formula": "Y4As3S", "space_group": "I4/mmm", "property": "relaxed structure and formation energy", "method": {"name": "r²SCAN", "program": "dft", "known_error": "On compounds other than oxides and halides in our tests, it missed measured formation enthalpies by 0.06 eV per atom and volumes by 1.6% on average. Its competing phases and elements may have used any of our builds. Put on one zero, their energies agreed within 0.13 meV per atom in nine of ten, but about one magnetic run in fifty ended in another state."}, "notes": ["A learned potential took the relaxation's first steps, and DFT finished it. No distortion of lower symmetry was looked for, except any that an order of spins or orbitals brings, so the crystal may be unstable against one.", "The hull is built from a list of measured and predicted phases of these elements, in the same method. Most of those were relaxed by a learned potential and then loosely by DFT, which in a few left the potential's cell as it was.", "In our tests the cohesive energies of 22 transition metals missed by 0.4 eV per atom on average, and a compound carries its elements' errors in proportion.", "The states at the Fermi level are averaged over about 0.1 eV.", "A label such as Y1 counts that element's sites, in the structure's order.", "The formation energy is relative to hcp Y (ferromagnetic in r²SCAN, unlike the real metal; the moments lower that metal by about 40 meV per Y atom), black As (not its usual form) and orthorhombic S₈.", "Our list of phases has no other structure of this formula, so none was compared."], "values": {"formation_energy_eV_per_atom": -1.969, "energy_above_hull_meV_per_atom": 0, "cohesive_energy_eV_per_atom": 5.48, "band_gap_eV": 0.0, "states_at_fermi_level_per_eV_per_atom": 0.21, "unenhanced_sommerfeld_coefficient_mJ_per_K2_per_mol_of_atoms": 0.49, "density_g_per_cm3": 5.34, "volume_Å3_per_atom": 23.81, "magnetic_order": "none", "dimensions_of_bonding": 3, "is_polar": false, "nearest_neighbours_Å": {"Y–As": 2.87, "Y–S": 2.88}, "neighbours": {"Y1": "4 As (2 at 2.87 and 2 at 2.88 Å) and 2 S at 2.88 Å [YAs₄S₂ octahedron]", "Y2": "5 As (1 at 2.87 and 4 at 2.88 Å) and 1 S at 2.88 Å [YAs₅S octahedron]", "As1": "6 Y (2 at 2.87 and 4 at 2.88 Å)", "As2": "6 Y (2 at 2.87 and 4 at 2.88 Å)", "S": "6 Y at 2.88 Å"}, "lowest_mixture_of_other_formulas": [{"formula": "Y5As4S", "space_group": "I4/m", "share_of_atoms": 0.625, "formation_energy_eV_per_atom": -1.945, "structure_is_by_analogy": true}, {"formula": "Y3As2S", "space_group": "Immm", "share_of_atoms": 0.375, "formation_energy_eV_per_atom": -2.009, "structure_is_from": "Alexandria"}], "energy_above_that_mixture_meV_per_atom": 0}, "structure": {"cell": {"a": 5.756, "c": 11.497}, "sites": [["Y", "4c", 0, 0.5, 0], ["Y", "4e", 0, 0, 0.2497], ["As", "2a", 0, 0, 0], ["As", "4d", 0, 0.5, 0.25], ["S", "2b", 0, 0, 0.5]], "relaxed_in": "r²SCAN", "before_relaxation": {"source": "a calculated one from the Alexandria database", "space_group": "I4/mmm", "cell": {"a": 5.77, "c": 11.524}, "sites": [["Y", "4c", 0, 0.5, 0], ["Y", "4e", 0, 0, 0.2503], ["As", "2a", 0, 0, 0], ["As", "4d", 0, 0.5, 0.25], ["S", "2b", 0, 0, 0.5]]}}, "notes_on_the_results": {"notes": ["Through its 4 As and 2 S, Y1 shares edges with 12 Y, and corners with 6 Y (Y–As/S–Y 180°). Through its 5 As and 1 S, Y2 shares edges with 12 Y, and corners with 6 Y (Y–As/S–Y 180°).", "The relaxed crystal is itself among the listed phases, one from Alexandria.", "No lower state came from starting with parallel spins."]}, "run_times": {"relaxation_and_ground_state": ["The learned potential PET-MAD, first guess at the structure, which DFT may not use (8 atoms): 11 s on 4 vCPUs (Intel Xeon).", "r²SCAN single point (8 atoms, 75 k-points, spin-polarised): 10 s on 4 vCPUs (AMD EPYC).", "r²SCAN relaxation (8 atoms, 200 k-points, 3 steps): 13 s on 4 vCPUs (AMD EPYC).", "r²SCAN single point, 4 runs (8 atoms): from 6 s (200 k-points, light settings) to 11 s (432 k-points) on 4 vCPUs (AMD EPYC), summing to 36 s.", "r²SCAN single point with band energies (8 atoms, 245 k-points, bands at 105 k-points): 17 s on 4 vCPUs (AMD EPYC).", "Together these used 5.8 vCPU-minutes."]}}